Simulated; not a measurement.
{"material": "amorphous SiO₂/largely crystalline HfO₂ with an oxide layer of 50% Ag and 50% V", "family": "dipole layers between amorphous silica and largely crystalline hafnia", "design": {"dopant": "Ag", "codopant": "V", "share": 50}, "added_cations_1e14_per_cm2": {"Ag": 3.63, "V": 3.63}, "method": "Learned potentials made this structure. NEP89 quenched the two films, and PET-MAD relaxed them, and then, with every mass set to 25 u, melted the middle of the stack at 5000 K, held it at 3200 K for 4.5 ps, cooled it to 1400 K in 9 ps and then to 100 K, and relaxed it. r²SCAN at 500 eV (PAW, Γ point, dipole correction) then relaxed it for up to 12 steps, towards 0.12 eV/Å. Atoms tagged 0 stayed where the potentials put them, and those tagged 2 moved as one body. The undoped stacks' and crystalline oxides' values were calculated beforehand in the DFT code, with the same PAW files. A threshold shift is the vacuum step of a blank, which is the same stack with a layer of HfO₂, less this stack's.", "check_against_measurements": "This method missed its check: for six elements, differences between mean shifts were 0.32 V off, where 0.25 was allowed and predicting no change gives 0.44. That supports a large change's direction, and not its size. The other quantities are unchecked. No measured shift was compared for Ag. No measured shift was compared for V.", "limits": "There is no silicon channel, gate metal or fixed charge, and the layer was put at the interface by hand. The potentials have no explicit long-range electrostatics. PET-MAD's energies favour large dipoles more than r²SCAN's do, so it probably exaggerates differences between layers. The slab's free faces can set its gap. The melt's height is fixed by an assumed volume for each oxide, which the added thickness mostly repeats.", "note": "This is one small glass. Its step scatters from glass to glass by 0.6 to 1.2 V, depending on the layer, so only the mean of many is a prediction. A state's shares are as the DFT code divides it among the atoms, and another division would give other shares.", "zero_of_the_shifts": "The blank only adds HfO₂ to HfO₂, which should shift nothing, yet its vacuum step lies 0.26 ± 0.05 V from that of the stack with no layer, for an unknown cause. So the zero of these shifts is unsure by about that much, and those from the blank were mostly more negative than the measured ones.", "threshold_shift_of_all_cells_V": {"mean": -0.588, "standard_error": 0.077, "cells": 123, "mean_from_the_stack_with_no_layer": -0.32}, "r2SCAN": {"vacuum_step_hafnia_less_silica_eV": -0.442, "slab_gap_eV": 1.93, "highest_filled_state_shares": {"O": 0.42, "Si": 0.0, "Hf": 0.02, "Ag": 0.54, "V": 0.02}, "lowest_empty_state_shares": {"O": 0.27, "Si": 0.0, "Hf": 0.03, "Ag": 0.01, "V": 0.68}, "threshold_shift_V": -0.648, "largest_force_left_eV_per_angstrom": 0.075, "dopants": {"Ag": {"effective_coordination_number": 3.11, "oxygen_bond_angstrom": 2.316, "share_of_its_oxygens_on_Si": 0.15, "share_of_its_oxygens_on_Hf": 0.54}, "V": {"effective_coordination_number": 3.86, "oxygen_bond_angstrom": 1.711, "share_of_its_oxygens_on_Si": 0.0, "share_of_its_oxygens_on_Hf": 0.67}}, "Si_O_Si_bridges": 48, "oxygens_on_one_Si": 0, "O_O_bonds": 0}, "structure_from_the_learned_potentials": {"cell_angstrom": [10.5, 10.5, 30.0], "elements": "O O O Si O O Si Si O O O O O O Si O O Si Si O O O Si O O Si Si Si Si O O O Si Si O O O O O O O O O Si O Si O O O O O O Si Si Si O Si O Si O Si O O Si O Si Si O O O O O O O Hf Hf O O O Hf O O O Hf O Hf Hf O O O O Hf O Hf O O Hf O Hf O Hf O O Hf O Hf O O O O O O Hf O O O O Hf Hf Hf O O O O O Hf O Hf O O O Hf Hf Hf O O Hf O Hf O O O O O O O Ag O V O Ag Ag V V O V O O Ag O O O O O", "tags": "01010100010011000111100111110000001010000111001100110011100000001111001121211112211112222111111121111222212212222111221122211112121121122122112111111111111111111111", "positions_angstrom": [[1.491, 1.993, 9.117], [2.258, 4.135, 10.528], [9.067, 2.102, 5.611], [4.596, 9.292, 12.08], [9.126, 8.83, 7.768], [2.614, 5.714, 12.564], [10.117, 4.784, 8.492], [3.852, 3.66, 6.78], [1.049, 8.034, 7.835], [4.704, 8.819, 10.524], [8.272, 7.332, 5.768], [5.706, 0.946, 8.338], [7.364, 2.139, 10.063], [0.363, 10.101, 9.375], [5.2, 6.271, 7.394], [8.322, 10.027, 5.573], [3.523, 3.583, 8.34], [0.708, 0.974, 10.124], [2.083, 4.226, 12.133], [0.499, 4.215, 12.484], [8.798, 8.827, 12.035], [2.605, 4.09, 5.868], [10.39, 8.672, 8.771], [1.671, 0.737, 11.43], [9.244, 6.187, 12.039], [8.428, 2.078, 11.288], [7.57, 9.856, 11.713], [9.684, 4.671, 11.656], [1.323, 4.971, 6.242], [8.034, 4.657, 5.965], [4.728, 7.453, 6.388], [4.507, 6.543, 8.842], [7.152, 0.854, 9.089], [3.943, 8.838, 6.684], [2.581, 7.371, 10.415], [4.949, 4.838, 6.69], [10.021, 4.682, 10.074], [9.481, 3.463, 7.788], [6.614, 1.457, 5.892], [8.233, 0.871, 7.87], [0.058, 4.29, 5.502], [7.348, 10.061, 10.097], [1.966, 10.18, 15.262], [3.835, 7.882, 9.503], [1.112, 4.947, 7.87], [1.286, 8.006, 6.223], [9.865, 1.659, 10.685], [3.742, 2.011, 10.459], [4.82, 10.1, 6.258], [6.773, 6.34, 7.656], [8.542, 3.546, 11.964], [10.054, 7.716, 10.028], [9.26, 3.594, 6.171], [5.319, 1.043, 6.748], [2.754, 2.942, 9.553], [3.52, 8.227, 12.717], [3.079, 1.462, 11.838], [9.29, 6.03, 7.853], [9.034, 8.709, 6.144], [0.013, 8.662, 5.494], [8.076, 6.075, 6.772], [2.578, 8.879, 5.834], [1.52, 6.485, 5.745], [8.101, 0.973, 6.247], [6.202, 9.368, 12.491], [2.388, 7.257, 12.037], [9.852, 7.643, 11.628], [0.839, 7.766, 12.352], [3.565, 8.89, 8.263], [4.25, 2.17, 6.352], [4.066, 0.317, 12.424], [7.943, 0.86, 12.29], [6.906, 5.365, 23.799], [9.27, 0.496, 15.821], [4.194, 5.602, 23.899], [2.926, 2.642, 18.927], [1.221, 10.059, 20.402], [4.575, 3.927, 19.304], [0.432, 5.574, 18.961], [4.311, 1.699, 23.938], [8.218, 0.25, 23.941], [3.618, 0.895, 19.674], [9.657, 3.531, 19.639], [10.166, 8.851, 19.723], [10.462, 2.994, 15.602], [6.976, 7.292, 23.113], [1.412, 3.558, 22.33], [5.273, 7.315, 24.332], [10.492, 3.482, 23.918], [2.461, 7.547, 15.976], [4.522, 9.341, 15.102], [8.683, 6.594, 16.624], [1.101, 2.23, 18.287], [2.971, 9.086, 19.775], [8.208, 1.332, 21.493], [5.784, 6.153, 19.556], [9.569, 9.072, 23.734], [2.728, 7.169, 21.034], [3.748, 5.64, 20.206], [8.171, 5.434, 18.342], [8.548, 1.851, 19.595], [8.035, 8.05, 24.506], [8.322, 6.175, 21.968], [9.185, 5.102, 23.493], [5.702, 1.948, 22.506], [0.13, 3.911, 17.779], [2.725, 2.108, 22.857], [4.905, 5.389, 22.084], [10.395, 7.251, 20.81], [2.34, 5.014, 23.336], [2.989, 10.491, 24.098], [8.494, 9.006, 22.024], [6.396, 3.87, 22.351], [7.346, 4.044, 20.643], [3.374, 9.613, 21.762], [2.415, 4.026, 20.558], [10.268, 6.762, 23.979], [4.184, 8.929, 23.568], [5.099, 0.576, 18.196], [8.316, 9.579, 17.011], [4.642, 3.649, 24.413], [5.502, 0.01, 24.059], [8.03, 3.289, 23.397], [7.61, 2.643, 14.85], [10.438, 5.721, 16.487], [9.299, 5.6, 20.206], [5.337, 9.142, 19.412], [9.396, 1.794, 23.275], [6.13, 4.012, 16.833], [0.217, 0.344, 23.886], [2.175, 4.459, 17.448], [6.466, 4.195, 18.801], [6.838, 0.109, 22.433], [1.694, 6.569, 17.594], [2.769, 2.834, 12.741], [2.888, 7.342, 23.794], [1.698, 0.212, 22.365], [3.419, 6.719, 18.591], [1.304, 6.819, 22.587], [5.809, 8.763, 22.165], [0.352, 1.841, 21.802], [0.009, 5.007, 21.886], [0.846, 8.788, 22.702], [1.381, 8.303, 18.697], [5.23, 4.261, 14.335], [7.846, 7.891, 19.868], [6.197, 0.344, 14.669], [6.913, 7.857, 17.456], [6.616, 4.141, 15.215], [6.623, 2.024, 19.023], [2.011, 1.744, 16.009], [0.178, 8.946, 14.876], [6.395, 7.76, 19.103], [9.025, 2.178, 15.844], [4.063, 2.009, 17.335], [3.144, 9.171, 15.977], [8.754, 2.676, 17.456], [9.491, 8.094, 17.918], [3.518, 4.232, 15.749], [3.557, 9.689, 17.66], [6.594, 0.077, 16.94], [7.638, 5.508, 15.198], [8.667, 8.293, 15.49], [9.011, 0.029, 18.852]]}, "structure_after_r2SCAN": {"cell_angstrom": [10.5, 10.5, 30.0], "elements": "O O O Si O O Si Si O O O O O O Si O O Si Si O O O Si O O Si Si Si Si O O O Si Si O O O O O O O O O Si O Si O O O O O O Si Si Si O Si O Si O Si O O Si O Si Si O O O O O O O Hf Hf O O O Hf O O O Hf O Hf Hf O O O O Hf O Hf O O Hf O Hf O Hf O O Hf O Hf O O O O O O Hf O O O O Hf Hf Hf O O O O O Hf O Hf O O O Hf Hf Hf O O Hf O Hf O O O O O O O Ag O V O Ag Ag V V O V O O Ag O O O O O", "tags": "01010100010011000111100111110000001010000111001100110011100000001111001121211112211112222111111121111222212212222111221122211112121121122122112111111111111111111111", "positions_angstrom": [[1.491, 1.993, 9.117], [2.269, 4.135, 10.524], [9.067, 2.102, 5.611], [4.637, 9.275, 12.099], [9.126, 8.83, 7.768], [2.635, 5.703, 12.553], [10.117, 4.784, 8.492], [3.852, 3.66, 6.78], [1.049, 8.034, 7.835], [4.703, 8.813, 10.525], [8.272, 7.332, 5.768], [5.706, 0.946, 8.338], [7.364, 2.148, 10.045], [0.366, 10.1, 9.371], [5.2, 6.271, 7.394], [8.322, 10.027, 5.573], [3.523, 3.583, 8.34], [0.711, 0.972, 10.125], [2.095, 4.218, 12.127], [0.509, 4.204, 12.458], [8.851, 8.854, 11.994], [2.605, 4.09, 5.868], [10.39, 8.672, 8.771], [1.682, 0.732, 11.42], [9.26, 6.195, 12.019], [8.428, 2.086, 11.27], [7.599, 9.847, 11.688], [9.695, 4.68, 11.646], [1.323, 4.971, 6.242], [8.034, 4.657, 5.965], [4.728, 7.453, 6.388], [4.507, 6.543, 8.842], [7.152, 0.854, 9.089], [3.943, 8.838, 6.684], [2.589, 7.358, 10.406], [4.949, 4.838, 6.69], [10.038, 4.682, 10.067], [9.481, 3.463, 7.788], [6.614, 1.457, 5.892], [8.233, 0.871, 7.87], [0.058, 4.29, 5.502], [7.375, 10.06, 10.071], [2.32, 10.429, 15.009], [3.841, 7.885, 9.509], [1.112, 4.947, 7.87], [1.286, 8.006, 6.223], [9.866, 1.656, 10.678], [3.746, 2.008, 10.442], [4.82, 10.1, 6.258], [6.773, 6.34, 7.656], [8.541, 3.564, 11.921], [10.069, 7.703, 10.013], [9.26, 3.594, 6.171], [5.319, 1.043, 6.748], [2.754, 2.941, 9.553], [3.537, 8.213, 12.705], [3.1, 1.446, 11.823], [9.29, 6.03, 7.853], [9.034, 8.709, 6.144], [0.013, 8.662, 5.494], [8.076, 6.075, 6.772], [2.578, 8.879, 5.834], [1.52, 6.485, 5.745], [8.101, 0.973, 6.247], [6.251, 9.318, 12.426], [2.41, 7.244, 12.028], [9.878, 7.646, 11.618], [0.866, 7.755, 12.324], [3.565, 8.89, 8.263], [4.25, 2.17, 6.352], [4.106, 0.311, 12.369], [7.935, 0.866, 12.265], [7.288, 5.545, 23.518], [9.619, 0.688, 15.573], [4.576, 5.782, 23.618], [3.291, 2.863, 18.627], [1.586, 10.235, 20.126], [4.934, 4.168, 18.952], [0.816, 5.751, 18.682], [4.692, 1.88, 23.657], [8.6, 0.431, 23.66], [3.996, 1.151, 19.409], [10.04, 3.708, 19.365], [10.515, 9.05, 19.445], [10.819, 3.183, 15.324], [7.357, 7.473, 22.832], [1.794, 3.738, 22.049], [5.654, 7.495, 24.051], [10.874, 3.663, 23.637], [2.79, 7.771, 15.713], [4.838, 9.52, 14.777], [9.041, 6.79, 16.362], [1.48, 2.434, 17.975], [3.32, 9.245, 19.505], [8.582, 1.509, 21.206], [6.163, 6.366, 19.299], [9.95, 9.253, 23.453], [3.091, 7.364, 20.742], [4.133, 5.83, 19.93], [8.542, 5.632, 18.07], [8.911, 2.045, 19.321], [8.416, 8.231, 24.224], [8.703, 6.356, 21.687], [9.566, 5.282, 23.212], [6.083, 2.129, 22.224], [0.494, 4.101, 17.494], [3.106, 2.289, 22.576], [5.286, 5.57, 21.803], [10.749, 7.44, 20.505], [2.722, 5.195, 23.055], [3.371, 10.672, 23.817], [8.875, 9.186, 21.743], [6.778, 4.051, 22.07], [7.717, 4.201, 20.353], [3.751, 9.796, 21.468], [2.803, 4.22, 20.274], [10.649, 6.942, 23.698], [4.565, 9.109, 23.287], [5.466, 0.804, 17.953], [8.656, 9.766, 16.765], [5.023, 3.83, 24.132], [5.884, 0.19, 23.778], [8.411, 3.47, 23.116], [7.938, 2.814, 14.618], [10.795, 5.924, 16.211], [9.694, 5.768, 19.94], [5.66, 9.35, 19.126], [9.777, 1.974, 22.994], [6.491, 4.19, 16.556], [0.598, 0.525, 23.605], [2.548, 4.662, 17.136], [6.836, 4.406, 18.528], [7.22, 0.29, 22.152], [2.045, 6.77, 17.33], [2.789, 2.823, 12.725], [3.269, 7.523, 23.513], [2.079, 0.393, 22.084], [3.778, 6.911, 18.315], [1.686, 7.0, 22.306], [6.191, 8.944, 21.884], [0.729, 2.03, 21.518], [0.399, 5.191, 21.6], [1.228, 8.969, 22.42], [1.73, 8.501, 18.411], [5.6, 4.451, 14.028], [8.178, 8.204, 19.571], [6.372, 0.701, 14.523], [7.257, 8.039, 17.18], [6.972, 4.328, 14.94], [6.981, 2.22, 18.739], [2.452, 2.056, 15.628], [0.528, 9.199, 14.721], [6.737, 7.982, 18.826], [9.385, 2.365, 15.583], [4.432, 2.192, 17.036], [3.481, 9.386, 15.707], [9.123, 2.87, 17.19], [9.845, 8.27, 17.648], [3.924, 4.533, 15.478], [3.913, 9.897, 17.364], [6.94, 0.254, 16.695], [8.0, 5.684, 14.924], [9.014, 8.492, 15.229], [9.368, 0.228, 18.57]]}, "run_times": ["melt and quench of 2 cells with the learned potential PET-MAD, 64 runs (164 atoms): 2,254 to 5,257 s each on 4 vCPUs (AMD EPYC, Intel Xeon).", "r²SCAN relaxation, 126 runs (164 atoms): 85 to 1,202 s each on 16 vCPUs (AMD EPYC, Intel Xeon).", "HSE06 single point, 4 runs (164 atoms): 884 to 1,703 s each on 16 vCPUs (Intel Xeon)."]}